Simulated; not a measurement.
{"formula": "SrRhCuIn", "space_group": "R3m", "property": "Bader charges", "method": {"name": "r²SCAN, with Bader's analysis of the density", "program": "our DFT code", "known_error": "In our tests on over 100 crystals, our DFT code's and VASP's mean charges of an element differed by 0.01 e in the median, and by about 0.3 e at most, in perchlorates, where our DFT code's match a calculation with all the electrons."}, "notes": ["A Bader charge is not an oxidation state: in a salt it's usually smaller, and in an alloy it also counts how the atoms share the space.", "Our own script averages the atoms' charges, and gives any maximum of the density on a bond between two like atoms of a non-metal or metalloid to those atoms.", "Electrons between the atoms, as in an electride, count as an atom's unless the density has a maximum there."], "values": {"mean_charges_e": {"Sr": 1.38, "Rh": -1.12, "Cu": -0.34, "In": 0.08}, "mean_basin_volumes_Å3": {"Sr": 21.5, "Rh": 27.3, "Cu": 19.9, "In": 25.2}}, "structure": {"cell": {"a": 4.537, "c": 15.806}, "sites": [["Sr", "3a", 0, 0, 0], ["Rh", "3a", 0, 0, 0.1892], ["Cu", "3a", 0, 0, 0.8124], ["In", "3a", 0, 0, 0.5068]], "relaxed_in": "r²SCAN", "starting_structure": "a calculated one from the Alexandria database"}, "ground_state": {"method": "r²SCAN", "program": "our DFT code", "energy_above_hull_meV_per_atom": 67, "magnetic_order": "none"}, "run_times": {"this_property": ["Our DFT code, r²SCAN single point with Bader charges (4 atoms, 2,560 k-points): 40 s on 4 vCPUs (AMD EPYC)."]}}